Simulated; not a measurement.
{"formula": "Rb2SmTmO4", "space_group": "P2/m", "property": "refractive index and optical absorption", "method": {"name": "r²SCAN by independent particles, moved to HSE06's gap, without excitons, local fields, phonons or spin–orbit coupling", "program": "our DFT code", "known_error": "We have no test with 4f electrons held in the core, and in our tests on 54 other crystals with direct gaps over 1.2 eV, it missed the refractive index measured below the gap by 3% on average."}, "notes": ["The 4f electrons of Sm and Tm are held in the core, so every transition from or to them is missing, and the real crystal can absorb light below these onsets.", "Coordinates of k are in the reciprocal axes of the conventional cell.", "The remaining notes are on the crystal's structure and ground state.", "Sm and Tm are calculated as trivalent, with their 4f electrons held in the core, so those moments and levels are left out. Their PAW files are pslibrary's, regenerated with an added f projector that was set by agreement with VASP.", "Sm's empty 4f level may really lie below the conduction band, and narrow the gap. Tm's empty 4f level may really lie below the conduction band, and narrow the gap.", "The gap in r²SCAN is usually too narrow, unless a real 4f level lies inside it."], "values": {"refractive_index_at_long_wavelengths": 1.83, "electronic_permittivity": 3.37, "refractive_index_at_589_nm": 1.86, "refractive_index_at_589_nm_by_polarisation": {"perpendicular to the ab plane": 1.82, "along b": 1.89, "along a": 1.89}, "birefringence_at_long_wavelengths": 0.068, "birefringence_at_589_nm": 0.073, "abbe_number": 41, "onset_of_direct_absorption_at_1_per_μm_eV": 5.07, "onset_above_band_gap_eV": 0.2, "onset_of_direct_absorption_at_10_per_μm_eV": 5.5, "direct_absorption_at_589_nm_per_μm": 0, "efficiency_of_an_ideal_solar_cell_0.5_μm_thick_by_direct_absorption_percent": 0.0}, "structure": {"cell": {"a": 6.062, "b": 3.497, "c": 6.82, "beta": 107.22}, "sites": [["Rb", "1a", 0, 0, 0], ["Rb", "1e", 0.5, 0.5, 0], ["Sm", "1f", 0, 0.5, 0.5], ["Tm", "1g", 0.5, 0, 0.5], ["O", "2m", 0.2364, 0, 0.6776], ["O", "2n", 0.2844, 0.5, 0.3249]], "relaxed_in": "r²SCAN", "starting_structure": "a calculated one from the Alexandria database"}, "ground_state": {"method": "r²SCAN", "program": "our DFT code", "energy_above_hull_meV_per_atom": 11, "magnetic_order_without_4f_moments": "none"}, "notes_on_the_results": {"notes": ["Every transition is moved up by 1.02 eV, which makes the least direct gap 4.95 eV, as in HSE06. The band gap in HSE06 is 4.87 eV, and without phonons nothing is absorbed between the two.", "The transition across r²SCAN's least direct gap, at the zone-boundary point k = (0.5, 0.5, −0.5), is weak: its Kane energy 2|p|²/m is 0.25 eV, as a mean over polarisations. The first transition at that point whose mean Kane energy is 1 eV or more lies 0.33 eV higher.", "Some polarisation reaches 1 per μm at 5.03 eV, and at 5.15 eV all of them do, a spread of 0.12 eV. The first polarisation lies at 29° from c and the last along b, 90° apart.", "Up to 12 eV, the mean ε₂, smoothed by 0.1 eV, has peaks of 2.5 at 7.8 eV, 4.7 at 9.7 eV and 3.6 at 11.6 eV.", "The onsets share the error of HSE06's gap. In our tests on crystals other than halides to which it gave 4 to 6 eV, HSE06 missed 14 measured band gaps by 0.4 eV on average, nearly always too narrow, and 28 edges of absorption by as much, either way."]}, "run_times": {"this_property": ["Our DFT code, HSE06 single point with band energies (8 atoms, 48 k-points, bands at 4 k-points): 38 s on 16 vCPUs (Intel Xeon).", "Our DFT code, r²SCAN single point with independent-particle optics (8 atoms, 120 k-points, 60-point k-mesh for the optics, 71 bands, k·p interpolation between the k-points): 32 s on 4 vCPUs (Intel Xeon).", "Our DFT code, r²SCAN single point with independent-particle optics (8 atoms, 120 k-points, 1 k-point for the optics, 26 empty bands): 12 s on 4 vCPUs (Intel Xeon).", "Together these used 13 vCPU-minutes."]}}